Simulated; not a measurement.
{"formula": "Ba3MnGe2O8", "space_group": "P-3m1", "property": "relaxed structure and formation energy", "method": {"name": "r²SCAN+U (U = 1.7 eV on Mn)", "program": "dft", "known_error": "On oxides and halides with a U in our tests, it missed measured formation enthalpies by 0.03 eV per atom and volumes by 1% on average. Its competing phases and elements may have used any of our builds. Put on one zero, their energies agreed within 0.13 meV per atom in nine of ten, but about one magnetic run in fifty ended in another state."}, "notes": ["A learned potential took the relaxation's first steps, and DFT finished it. No distortion of lower symmetry was looked for, except any that an order of spins or orbitals brings, so the crystal may be unstable against one.", "The hull is built from a list of measured and predicted phases of these elements, in the same method. Most of those were relaxed by a learned potential and then loosely by DFT, which in a few left the potential's cell as it was.", "The energies of the metals with a U, and of O₂, F₂ and Cl₂, each have a shift that is fitted to measured formation enthalpies.", "A label such as Ba1 counts that element's sites, in the structure's order.", "The formation energy is relative to bcc Ba, Mn's fitted energy, diamond Ge and O₂'s fitted energy.", "Our list of phases has no other structure of this formula, so none was compared.", "Its gap is called direct or indirect in the zone of the magnetic cell, which is twice as large as the crystal's primitive cell and folds its bands.", "In our tests on oxides of divalent Mn or Ni, the gap in r²SCAN with a U was mostly too narrow, by up to 1.8 eV.", "r²SCAN+U can choose the wrong magnetic order, or give one to a crystal that really has none."], "values": {"formation_energy_eV_per_atom": -2.615, "energy_above_hull_meV_per_atom": 4, "band_gap_eV": 3.57, "gap_is_direct": true, "least_direct_gap_eV": 3.57, "density_g_per_cm3": 5.71, "volume_Å3_per_atom": 15.37, "magnetic_order": "antiferromagnetic", "kind_of_order_is_decided_in_this_method": true, "net_moment_μB_per_formula_unit": 0.0, "dimensions_of_bonding": 3, "is_polar": false, "nearest_neighbours_Å": {"Ge–O": 1.72, "Mn–O": 2.19, "Ba–O": 2.46}, "neighbours": {"Ba1": "12 O (6 at 2.90 and 6 at 3.34 Å)", "Ba2": "10 O (1 at 2.46, 6 at 2.90 and 3 at 3.02 Å)", "Mn": "6 O at 2.19 Å [MnO₆ octahedron, angles 85 to 95°]", "Ge": "4 O (1 at 1.72 and 3 at 1.77 Å) [GeO₄ tetrahedron, angles 105 to 113°]", "O1": "1 Ge at 1.72 Å and 4 Ba (1 at 2.46 and 3 at 3.34 Å)", "O2": "1 Ge at 1.77 Å, 1 Mn at 2.19 Å (Ge–O–Mn 165°) and 4 Ba (3 at 2.90 and 1 at 3.02 Å)"}, "shortest_distances_of_other_pairs_Å": {"Ba–Ge": 3.25, "Ba–Mn": 3.54, "Mn–Ge": 3.93}, "lowest_mixture_of_other_formulas": [{"formula": "Ba2GeO4", "space_group": "P2_1/c", "share_of_atoms": 0.5, "formation_energy_eV_per_atom": -2.802, "structure_is_from": "the Materials Project"}, {"formula": "Ba2MnGe2O7", "space_group": "P-42_1m", "share_of_atoms": 0.429, "formation_energy_eV_per_atom": -2.513, "structure_is_from": "the Materials Project"}, {"formula": "MnO", "space_group": "Fm-3m", "share_of_atoms": 0.071, "formation_energy_eV_per_atom": -1.97, "structure_is_from": "the Materials Project"}], "energy_above_that_mixture_meV_per_atom": 4}, "structure": {"cell": {"a": 5.784, "c": 7.429}, "sites": [["Ba", "1a", 0, 0, 0], ["Ba", "2d", "1/3", "2/3", 0.3419], ["Mn", "1b", 0, 0, 0.5], ["Ge", "2d", "1/3", "2/3", 0.779], ["O", "2d", "1/3", "2/3", 0.0103], ["O", "6i", 0.1707, 0.8293, 0.6846]], "relaxed_in": "r²SCAN+U (U = 1.7 eV on Mn)", "before_relaxation": {"source": "a calculated one from the Alexandria database", "space_group": "P-3m1", "cell": {"a": 5.864, "c": 7.52}, "sites": [["Ba", "1a", 0, 0, 0], ["Ba", "2d", "1/3", "2/3", 0.3407], ["Mn", "1b", 0, 0, 0.5], ["Ge", "2d", "1/3", "2/3", 0.778], ["O", "2d", "1/3", "2/3", 0.0086], ["O", "6i", 0.1707, 0.8293, 0.6839]]}}, "notes_on_the_results": {"notes": ["Through its 12 O, Ba1 shares faces with 6 Ba and 2 Mn, edges with 6 Ba and 6 Ge, and corners with 6 Ba. Through its 10 O, Ba2 shares faces with 6 Ba, 3 Mn and 1 Ge, edges with 3 Ge, and corners with 9 Ba and 1 Ge. Through its 6 O, Mn shares faces with 8 Ba, and corners with 6 Ge. Through its 4 O, Ge shares a face with 1 Ba, edges with 6 Ba, and corners with 1 Ba and 3 Mn.", "Occupations of the d shells' natural orbitals, out of 1 for each spin, with U = 1.7 eV on Mn: Mn, majority 1.00 × 3, 0.99 × 2 and minority 0.08 × 2, 0.03 × 3."]}, "run_times": {"relaxation_and_ground_state": ["The learned potential PET-OMat, first guess at the structure, which DFT may not use (14 atoms): 9 s on 4 vCPUs (Intel Xeon).", "r²SCAN+U single point, 4 runs (spin-polarised): from 9 s (14 atoms, 48 k-points, light settings) to 15 s (28 atoms, 32 k-points, light settings) on 4 vCPUs (AMD EPYC), summing to 48 s.", "r²SCAN+U single point, 5 runs (spin-polarised): from 8 s (28 atoms, 32 k-points, light settings) to 42 s (28 atoms, 144 k-points) on 16 vCPUs (AMD EPYC), summing to 78 s.", "r²SCAN+U relaxation (14 atoms, 48 k-points, spin-polarised, 5 steps): 8 s on 16 vCPUs (AMD EPYC).", "r²SCAN+U single point with band energies, 2 runs (28 atoms, 144 k-points, spin-polarised): 42 s (bands at 25 k-points) and 62 s (bands at 75 k-points) on 16 vCPUs (AMD EPYC).", "Together these used 54 vCPU-minutes."]}}